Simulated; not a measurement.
{"formula": "RbAuI3", "space_group": "C2/m", "property": "an insulator's band gap by Slater's half-occupation idea, a semilocal stand-in for GW", "method": {"name": "the DFT-1/2 method, starting from the crystal as relaxed in r²SCAN+rVV10", "program": "VASP 6.6.1; Quantum ESPRESSO 7.5 for the free atoms' tabulated potentials", "run_in": "PBEsol-1/2", "in_general": "Ferreira, Marques and Teles's method (2008) adds to PBEsol the change in an atom's potential on losing half an electron, cut off to give the widest gap. It is self-consistent, without spin–orbit coupling. Against Tran and Blaha's measured gaps (2017), ours average 0.3 eV too wide for 32 semiconductors (at worst 1.0), and too narrow for five wide-gap oxides (0.5), seven wide-gap halides (1.0), and copper(I) oxide and halides (0.9). Quantum ESPRESSO's atomic code gives that change in the potential, and VASP the levels. Our own scripts trim the change, add it to the PAW data, choose the shells and radii, and find the band edges.", "caveats": ["Its base functional and its rule for d shells were kept here partly because the alternatives overshot measured gaps further, and this crystal may have been among those compared."]}, "caution": "Some of these results are doubtful; see the notes after them.", "values": {"band_gap_in_PBEsol-1/2_in_eV": 0.57, "excess_of_the_least_direct_gap_over_the_band_gap_in_PBEsol-1/2_in_eV": 0.1}, "structure": {"cell": {"a": 13.411, "b": 7.923, "c": 8.559, "beta": 119.11}, "sites": [["Rb", "4i", 0.2265, 0, 0.7223], ["Au", "2a", 0, 0, 0], ["Au", "2d", 0, 0.5, 0.5], ["I", "4i", 0.2221, 0, 0.1485], ["I", "8j", 0.0355, 0.2625, 0.3094]], "relaxed_in": "r²SCAN+rVV10", "starting_structure": "a measured one from the Crystallography Open Database"}, "notes_on_the_results": {"notes": ["Band gap in PBEsol-1/2, by VASP, on the structure that r²SCAN+rVV10 gave: 0.57 eV, indirect, from Γ to a point near k = (0, 0.5, 0). The least direct gap is 0.67 eV, at a point near k = (0, 0.5, 0). Here k is in the reciprocal axes of the conventional cell.", "In plain PBEsol, the valence top's projection on the atoms' orbitals is 52% I p and 33% Au d. Half an electron was taken from each of I 5p and Au 5d.", "The radii were scanned on a coarser k-mesh, where plain PBEsol gives a gap of 0.48 eV. Each shell was scanned with the other kept shells corrected. With I 5p's potential cut off at 1.24, 1.45 and 1.69 Å, the gap is 0.51, 0.54 and 0.50 eV, against 0.46 without it, so 1.43 Å was taken, at the peak of a curve through those. With Au 5d's potential cut off at 1.52, 1.77 and 2.07 Å, the gap is 0.54, 0.55 and 0.45 eV, against 0.38 without it, so 1.66 Å was taken, at the peak of a curve through those.", "With the correction, the projection is 84% I p and 11% Au d at the valence top, and 71% I p and 24% Au d at the conduction bottom. Both edges have much I p in them. The correction lowers all of a shell's orbitals alike, so the method is unreliable for such a gap.", "Band gap in r²SCAN+rVV10 itself, by our DFT code in the ground state: 0.58 eV, indirect, from a point near k = (0.67, 0, −0.44) to a point near k = (0, 0.5, 0)."], "on_the_method": {"caveats": ["With the correction, the projection is 84% I p and 11% Au d at the valence top, and 71% I p and 24% Au d at the conduction bottom. Both edges have much I p in them. The correction lowers all of a shell's orbitals alike, so the method is unreliable for such a gap."]}}, "run_times": {"this_calculation": ["VASP, PBEsol-1/2 ground state and band-edge search, with the coarser runs that choose the correction (10 atoms, 48 k-points): 10 min on 16 vCPUs (Intel Xeon)."]}}